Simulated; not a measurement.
{"subject": "2H-MoTe₂ with O on 1% of the Te sites (2.6×10²⁰ cm⁻³)", "series": ["Dopants on 1% of the Te sites of 2H-MoTe₂ (2.6×10²⁰ cm⁻³)", "O on Te in 2H-MoTe₂"], "host": {"name": "2H-MoTe₂", "space_group": "P6_3/mmc", "conventional_vectors_ang": {"a": [3.542, 0.0, 0.0], "b": [-1.771, 3.068, 0.0], "c": [0.0, 0.0, 14.181]}, "about": "Its lattice was relaxed beforehand in our DFT code, with r²SCAN+rVV10. It's the bulk layered crystal, and not a monolayer. Where the cell has several layers, only one holds a dopant.", "conduction_edge_at": "0.58 of the way from Γ to K", "valence_edge_at": "Γ"}, "cell": {"about": "One neutral dopant in a periodic cell with the undoped lattice, so the dopants form an ordered array, all of them substitutional, with no pairs, clusters or compensating defects. It doesn't show whether so much can be dissolved, or how much of it would be active in a real sample. In particular, one neutral dopant can't form a negative DX centre by taking another's electron.", "formula": "Mo50Te99O", "nearest_dopants_apart_ang": 14.2, "vectors_ang": [[0.0, 0.0, -14.181], [8.856, -15.338, 0.0], [-8.856, -15.338, 0.0]]}, "structure": {"method": "r²SCAN+rVV10 in VASP 6.6.1 (our patched build), on a k-mesh of 3×3×3, through Γ, with our own optimiser. PBEsol first relaxed 6 starts with no symmetry in a cell of 72 atoms: the dopant on its site, with its neighbours moved out or in, with a bond broken in either of two ways, and shaken. r²SCAN+rVV10 then relaxed the lowest few there, each with the symmetry that it nearly had, and the best once more with no symmetry and a bond stretched. The lowest, and up to three others that might be lower at this concentration, were then relaxed in this cell. A form with less symmetry is taken only if it's lower by about 0.03 eV. In r²SCAN+rVV10, a dopant whose valence differs from the replaced atom's began with a moment, and unless one is given lost it, or was lower without it. A hybrid's own relaxation, which wasn't run, might trap a carrier that this leaves free.", "site": "Te site, beside 3 Mo", "point_group": "3m", "keeps_the_site's_symmetry": true, "dopant's_move_ang": 0.91, "bonds_ang": ["Mo 2.067", "Mo 2.067", "Mo 2.067"], "the_replaced_atom's_bonds_ang": ["Mo 2.722", "Mo 2.722", "Mo 2.722"], "atoms_near_the_dopant_ang": ["O 0.000 0.000 0.000", "Mo 0.000 1.829 0.963", "Mo -1.584 -0.914 0.963", "Mo 1.584 -0.914 0.963", "Te 0.000 0.000 2.995", "Te -1.722 -2.957 -0.879", "Te 1.700 2.970 -0.879", "Te 1.722 -2.957 -0.879", "Te 3.422 -0.013 -0.879", "Te -1.700 2.970 -0.879", "Te -3.422 -0.013 -0.879", "Mo 0.000 -4.064 0.901", "Mo 3.520 2.032 0.901", "Mo -3.520 2.032 0.901"]}, "lattice_strain": {"method": "r²SCAN+rVV10 in VASP 6.6.1 (our patched build): the doped cell's stress, less the undoped cell's and corrected for the plane waves' cutoff and the forces left on its atoms, over the host's stiffness. This is the strain that would free the cell, to first order, averaged over the dopant's orientations. It includes the free carriers' own effect. The bands below are at the undoped lattice, and the gap's further change is the undoped host's under this strain, in r²SCAN+rVV10.", "known_error": "Against measured lattices, for 17 dopants in Si, Ge, diamond, GaAs, GaSb and two oxides, the median error in the strain over the dopants' density was 0.25 Å³, or 9%, with every sign right, which passed our check. In those oxides, Nb's in SrTiO₃ was 1% too large, and Sn's in In₂O₃ 37% too small. It has no layered host.", "mean_linear_strain_percent": -0.109, "by_axis_percent": {"across c": -0.254, "along c": 0.181}, "linear_strain_over_the_dopants'_density_ang3": -4.2, "gap's_further_change_eV": 0.016}, "bands": {"method": "Each method is a self-consistent run in VASP 6.6.1 (our patched build) on the structure above, with a Gaussian smearing of 0.08 eV and no spin–orbit coupling. Our own script unfolds its orbitals by projecting them on the host's Bloch states. A doped cell's band edge is where most of the weight of the host's edge state has gone, so the dopant's own states may lie in the gap beyond it. Where the dopant splits degenerate states, an edge or valley is the mean of those that fold onto one k-point of the cell. Changes are from the same cell with no dopant, and an edge's own shift is against the mean potential at the cores of the host's atoms beyond the dopant's neighbours. A share on an atom is that of the weight within all the atoms' spheres. Carriers count as free where over half of their orbital (or 35%, if that gives a whole number of them) lies on the host's few states nearest the edge, or nearly all on its nearest dozen, and the edge itself holds some. Two filled orbitals that share one such state evenly count as one. The plane waves reach 430 eV, with the PAW files Mo_sv, O_GW and Te_GW. The array folds host states near the conduction edge onto each other, and the dopant's self-consistent potential mixes them. The scattering potential is the root-mean-square matrix element between those that first become nearly level, about 0.00 eV from the edge and 0.71 Å⁻¹ apart, times the cell's volume. Where a second band is nearly level at the same wavevector, the mean includes the element with it too, which may be zero by symmetry. In the Born approximation the rate of scattering between them goes as its square. It isn't a mobility, and says nothing of scattering between other states. It's left out where the dopant mixes them strongly with further levels.", "known_error": "For 11 isovalent dopants in tetrahedral hosts and In₂O₃, HSE06's change of gap, with the lattice free, always had the measured sign, and a median error of 0.02 eV, or 18% (15 to 34% in the meta-GGAs). It missed our check on the differences between one host's dopants. In our tests on F in ZnO and Al in Si, a cutoff of 620 eV with finer grids moved the meta-GGAs' change of gap, Fermi level and mass by at most 1%. For Al in 54 atoms of Si, a finer k-mesh moved HSE06's by 3%, 1% and under 1%. The array's shape matters. For 147 dopants in two shapes of cell, scaled to one concentration, r²SCAN's change of gap differed by a median of 0.012 eV (28% of it), and for one in ten by over 0.04 eV, or more than its own size.", "r²SCAN, a meta-GGA": {"k_mesh": "3×3×3, through Γ", "spin": "It was run without spin.", "outcome": "It gives no free carriers.", "undoped_gap_eV": 0.878, "gap_change_eV": -0.013, "conduction_edge": {"shift_eV": 0.021, "weight_kept_percent": 96, "on_the_dopant_percent": 0.2}, "valence_edge": {"shift_eV": 0.034, "weight_kept_percent": 95, "on_the_dopant_percent": 1.0}, "gap_between_the_cell's_filled_and_empty_bands_at_the_k_points_run_eV": 0.839, "next_valleys": [{"band": "conduction", "at": "K", "from_the_edge_when_undoped_eV": 0.138, "change_eV": -0.047}, {"band": "valence", "at": "K", "from_the_edge_when_undoped_eV": 0.071, "change_eV": 0.045}], "conduction_band_at_the_level_that_one_electron_for_each_dopant_would_reach": {"slope_over_the_undoped_band's": 0.93, "at_each_pair_of_k_points": [0.93, 0.93], "with_only_the_seven_nearest_put_down_to_the_array": 0.93, "with_the_array's_own_slowing": 0.93, "weight_kept_percent": 96, "on_the_dopant_percent": 0.7, "mostly_in_its_shell": "p", "on_the_replaced_atom_when_undoped_percent": 0.2}, "scattering_potential_for_electrons_eV_ang3": 38.0}, "TASK, a meta-GGA made for band gaps": {"k_mesh": "3×3×3, through Γ", "spin": "It was run without spin.", "outcome": "It gives no free carriers.", "undoped_gap_eV": 1.086, "gap_change_eV": -0.018, "conduction_edge": {"shift_eV": 0.019, "weight_kept_percent": 95, "on_the_dopant_percent": 0.2}, "valence_edge": {"shift_eV": 0.037, "weight_kept_percent": 95, "on_the_dopant_percent": 1.1}, "gap_between_the_cell's_filled_and_empty_bands_at_the_k_points_run_eV": 1.014, "next_valleys": [{"band": "conduction", "at": "K", "from_the_edge_when_undoped_eV": 0.026, "change_eV": -0.045}, {"band": "valence", "at": "K", "from_the_edge_when_undoped_eV": 0.04, "change_eV": 0.048}], "scattering_potential_for_electrons_eV_ang3": 39.0, "notes": ["The cell's own gap is narrower than that between these edges, since other states lie between them."]}, "LAK, a meta-GGA made for gaps and bonding": {"k_mesh": "3×3×3, through Γ", "spin": "It was run without spin.", "outcome": "It gives no free carriers.", "undoped_gap_eV": 0.942, "gap_change_eV": -0.015, "conduction_edge": {"shift_eV": 0.02, "weight_kept_percent": 97, "on_the_dopant_percent": 0.2}, "valence_edge": {"shift_eV": 0.035, "weight_kept_percent": 95, "on_the_dopant_percent": 1.1}, "gap_between_the_cell's_filled_and_empty_bands_at_the_k_points_run_eV": 0.901, "next_valleys": [{"band": "conduction", "at": "K", "from_the_edge_when_undoped_eV": 0.171, "change_eV": -0.048}, {"band": "valence", "at": "K", "from_the_edge_when_undoped_eV": 0.025, "change_eV": 0.046}], "conduction_band_at_the_level_that_one_electron_for_each_dopant_would_reach": {"slope_over_the_undoped_band's": 0.94, "at_each_pair_of_k_points": [0.94, 0.94], "with_only_the_seven_nearest_put_down_to_the_array": 0.94, "with_the_array's_own_slowing": 0.94, "weight_kept_percent": 96, "on_the_dopant_percent": 0.7, "mostly_in_its_shell": "p", "on_the_replaced_atom_when_undoped_percent": 0.2}, "scattering_potential_for_electrons_eV_ang3": 35.0}, "no_result": {"HSE06": "It wasn't run in this cell."}, "agreement": "The methods agree on the number of free carriers. At the undoped lattice the gap narrows in r²SCAN, TASK and LAK."}, "run_times": ["PBEsol relaxation of a doped cell in VASP, 6 runs (72 atoms): 866 to 2,040 s each on 16 vCPUs (AMD EPYC).", "r²SCAN+rVV10 relaxation of a doped cell in VASP, 3 runs (72 to 150 atoms): 1,107 to 9,720 s each on 32 vCPUs (AMD EPYC, Intel Xeon).", "r²SCAN bands of the doped cell in VASP (150 atoms): 6,540 s on 32 vCPUs (AMD EPYC).", "r²SCAN bands of the undoped cell in VASP (150 atoms): 5,314 s on 32 vCPUs (AMD EPYC).", "TASK bands of the doped cell in VASP (150 atoms): 5,124 s on 32 vCPUs (Intel Xeon).", "TASK bands of the undoped cell in VASP (150 atoms): 6,414 s on 32 vCPUs (AMD EPYC).", "LAK bands of the doped cell in VASP (150 atoms): 7,452 s on 32 vCPUs (Intel Xeon).", "LAK bands of the undoped cell in VASP (150 atoms): 5,454 s on 32 vCPUs (AMD EPYC).", "r²SCAN+rVV10 stress of the doped cell in VASP (150 atoms): 18,585 s on 32 vCPUs (Intel Xeon).", "r²SCAN+rVV10 stress of the undoped cell in VASP (150 atoms): 6,813 s on 32 vCPUs (AMD EPYC)."]}